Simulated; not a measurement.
{"material": "amorphous Y₀.₆Al₀.₄O₁.₅ on 4H-SiC", "family": "amorphous insulators on GaN and silicon carbide", "design": {"channel": "4H-SiC", "host": "Y", "guest": "Al", "share": 0.4, "nitrogen": 0}, "what": "one cell of amorphous Y₀.₆Al₀.₄O₁.₅", "formula": "Al17Y25O63", "method": "Quenched from the melt with the learned potential PET-MAD, which also gave the vibrations, and relaxed with its cell in r²SCAN (our DFT code). The gap with vibrations is from one snapshot, so its difference from the gap at rest is noisy. A gap is at Γ. It passes over one filled level for every 20 anions, and up to as many empty ones that are spread over fewer than ten atoms. The optical permittivity is from r²SCAN in VASP.", "check_against_measurements": {"summary": "Barriers for holes were compared with 18 photoemission values from three groups, mostly of simple oxides on GaN. A change of insulator within one group's values was 0.63 eV off, against 1.03 eV for predicting no change, but among the metal oxides alone it was hardly better than predicting no change. Barriers for electrons failed the same check (1.6 eV off, no better than no change), and oxynitrides, the interface's own dipole and the other properties are unchecked.", "properties": {"barrier for holes": {"bar": "missed, with an error in a change of 0.63 eV, where 0.5 was allowed and predicting no change gives 1.03", "least_change_taken_as_resolved": "0.65 eV"}}, "failed": {"barrier for electrons": "an error in a change of 1.63 eV, against a bar of 0.50 and 1.60 for predicting no change"}}, "known_limit": "Against 12 measured cases on GaN and SiC, ten of this method's conduction edges were within about 0.8 eV, as often high as low. MgO's was about 3 eV too low, and that of an oxide of Al and Ti 1.5 eV too high. So a change in the barrier for electrons between insulators was no better than predicting none.", "caveats": ["By our own rule, a cell is partly crystallised if its cations' strongest Bragg peak is over half a perfect crystal's. Glassy ones have 0.15 to 0.4 of it, and some lie between.", "The hybrid's gaps of these glasses can miss those of real films by about 2 eV either way. Silica's is 9.9 eV against a measured 8.9 (Afanas'ev and Stesmans, 2000), and MgO's barriers on GaN are 2.3 eV for holes and 0.1 for electrons, against a measured 1.2 and 2.8 (Supardan and colleagues, 2019)."], "quench_ps": 13.8, "partly_crystallised": false, "density_g_cm3": 4.258, "optical_permittivity_zz": 3.352, "gap_ev": {"r2scan": 4.242, "hse06": 5.248, "dielectric_dependent_pbe0": 6.423, "dielectric_dependent_pbe0_with_vibrations": 6.184}, "cations": {"Al": {"anions_around": 4.235, "median_bond_angstrom": 1.781}, "Y": {"anions_around": 6.44, "median_bond_angstrom": 2.296}}, "largest_force_left_ev_angstrom": 0.01, "structure_from_learned_potential": {"lattice_angstrom": [[11.286, 0.0, 0.0], [0.0, 11.286, 0.0], [0.0, 0.0, 11.286]], "sites_fractional": [["O", 0.2587, 0.2903, 0.5699], ["O", 0.8806, 0.7283, 0.1635], ["O", 0.0398, 0.9855, 0.6872], ["O", 0.1004, 0.7476, 0.2502], ["O", 0.352, 0.1968, 0.3727], ["O", 0.1103, 0.6138, 0.7854], ["Y", 0.6454, 0.7424, 0.7378], ["Y", 0.2174, 0.8498, 0.1244], ["Y", 0.7569, 0.1753, 0.5398], ["O", 0.4868, 0.371, 0.2407], ["Y", 0.0299, 0.3368, 0.9231], ["O", 0.5383, 0.594, 0.6695], ["O", 0.4072, 0.6923, 0.8703], ["Y", 0.0421, 0.7888, 0.8468], ["Y", 0.3629, 0.6713, 0.6514], ["O", 0.8238, 0.0967, 0.7367], ["Al", 0.5492, 0.4406, 0.6446], ["Y", 0.2587, 0.5706, 0.9177], ["O", 0.8432, 0.1291, 0.0997], ["O", 0.0435, 0.7664, 0.5105], ["Al", 0.5687, 0.475, 0.1397], ["Al", 0.5498, 0.7934, 0.1902], ["Y", 0.3625, 0.8797, 0.861], ["O", 0.2815, 0.9436, 0.2819], ["O", 0.1681, 0.0872, 0.4928], ["O", 0.5165, 0.8377, 0.3343], ["Al", 0.3774, 0.8815, 0.3886], ["O", 0.4351, 0.7962, 0.0797], ["O", 0.6881, 0.7844, 0.5574], ["O", 0.6073, 0.1938, 0.389], ["Al", 0.3898, 0.1688, 0.0594], ["O", 0.5087, 0.3535, 0.7651], ["O", 0.4236, 0.5358, 0.0648], ["O", 0.5101, 0.138, 0.1551], ["Y", 0.0808, 0.1759, 0.6597], ["O", 0.2786, 0.2207, 0.1511], ["Al", 0.6829, 0.0746, 0.7975], ["O", 0.4807, 0.8681, 0.706], ["O", 0.7835, 0.5903, 0.7271], ["Al", 0.3153, 0.1433, 0.5166], ["O", 0.3019, 0.4847, 0.7532], ["O", 0.6706, 0.8872, 0.1548], ["O", 0.0177, 0.5152, 0.5653], ["Y", 0.7836, 0.5191, 0.9169], ["Y", 0.6422, 0.3928, 0.4032], ["Al", 0.958, 0.0192, 0.1056], ["Al", 0.4709, 0.0079, 0.6377], ["O", 0.159, 0.701, 0.0166], ["O", 0.2999, 0.7688, 0.4678], ["O", 0.179, 0.9092, 0.9271], ["Y", 0.1383, 0.634, 0.412], ["O", 0.0364, 0.2584, 0.2628], ["Al", 0.8848, 0.9685, 0.6702], ["Y", 0.664, 0.0604, 0.0616], ["O", 0.672, 0.9492, 0.8957], ["O", 0.8282, 0.9965, 0.5228], ["O", 0.108, 0.363, 0.7458], ["O", 0.6322, 0.1795, 0.9044], ["O", 0.1125, 0.0551, 0.096], ["O", 0.8648, 0.8246, 0.7295], ["O", 0.9113, 0.4334, 0.0565], ["O", 0.9804, 0.5317, 0.2969], ["Y", 0.3188, 0.2934, 0.7732], ["Al", 0.1837, 0.0603, 0.9574], ["O", 0.6416, 0.678, 0.9364], ["O", 0.2318, 0.4467, 0.3516], ["O", 0.4653, 0.4232, 0.5093], ["O", 0.6249, 0.419, 0.9991], ["Y", 0.8541, 0.4283, 0.6508], ["O", 0.342, 0.048, 0.9782], ["Al", 0.311, 0.4153, 0.4863], ["Y", 0.7868, 0.8035, 0.0058], ["O", 0.6788, 0.357, 0.5986], ["Y", 0.0021, 0.3711, 0.4131], ["O", 0.9684, 0.9638, 0.2507], ["O", 0.6063, 0.0771, 0.6588], ["O", 0.9403, 0.2614, 0.5729], ["Y", 0.8558, 0.302, 0.19], ["Y", 0.1725, 0.1189, 0.2818], ["O", 0.8679, 0.3712, 0.8295], ["O", 0.9359, 0.9199, 0.9891], ["Al", 0.142, 0.5039, 0.6788], ["O", 0.9118, 0.6636, 0.9458], ["Y", 0.1664, 0.8972, 0.5653], ["O", 0.7054, 0.4401, 0.2204], ["O", 0.1464, 0.177, 0.8652], ["O", 0.8437, 0.7757, 0.3778], ["O", 0.4096, 0.2855, 0.9599], ["O", 0.2443, 0.5444, 0.5557], ["Y", 0.0198, 0.5963, 0.1032], ["Al", 0.4856, 0.2134, 0.2936], ["Y", 0.7908, 0.6037, 0.2856], ["Al", 0.9567, 0.8137, 0.2738], ["O", 0.2424, 0.8153, 0.7201], ["Al", 0.4958, 0.6657, 0.0005], ["Y", 0.867, 0.6953, 0.565], ["O", 0.5983, 0.6413, 0.1748], ["O", 0.7737, 0.5406, 0.4638], ["O", 0.8208, 0.3017, 0.3809], ["Y", 0.2958, 0.4064, 0.1727], ["Al", 0.5553, 0.315, 0.9072], ["O", 0.4042, 0.9954, 0.4958], ["Y", 0.7011, 0.8962, 0.4169], ["O", 0.1604, 0.4467, 0.0335], ["O", 0.3531, 0.1097, 0.6774]]}, "structure_after_r2scan": {"lattice_angstrom": [[11.126, 0.418, -0.145], [0.418, 11.31, 0.26], [-0.145, 0.26, 11.459]], "sites_fractional": [["O", 0.2754, 0.2739, 0.5675], ["O", 0.8971, 0.7458, 0.1628], ["O", 0.0216, 0.0362, 0.6759], ["O", 0.1119, 0.7062, 0.2515], ["O", 0.342, 0.1863, 0.3545], ["O", 0.1652, 0.6091, 0.7864], ["Y", 0.6371, 0.7416, 0.7309], ["Y", 0.2154, 0.8223, 0.1363], ["Y", 0.7774, 0.1913, 0.5193], ["O", 0.4797, 0.3433, 0.2493], ["Y", 0.0322, 0.3251, 0.9231], ["O", 0.53, 0.5858, 0.677], ["O", 0.4044, 0.6856, 0.8861], ["Y", 0.0649, 0.7677, 0.8461], ["Y", 0.349, 0.6798, 0.6838], ["O", 0.7744, 0.0761, 0.7052], ["Al", 0.5598, 0.4332, 0.6558], ["Y", 0.2932, 0.5319, 0.9465], ["O", 0.8509, 0.1535, 0.1701], ["O", 0.0388, 0.8029, 0.4433], ["Al", 0.5557, 0.4227, 0.1397], ["Al", 0.5374, 0.8299, 0.1846], ["Y", 0.3506, 0.8798, 0.8792], ["O", 0.2792, 0.9208, 0.2871], ["O", 0.1616, 0.0777, 0.4697], ["O", 0.5131, 0.8263, 0.3356], ["Al", 0.3773, 0.8704, 0.4035], ["O", 0.4201, 0.8104, 0.0764], ["O", 0.6951, 0.8297, 0.5717], ["O", 0.6189, 0.1418, 0.3939], ["Al", 0.4013, 0.1502, 0.0555], ["O", 0.5443, 0.3447, 0.7823], ["O", 0.4605, 0.5324, 0.0664], ["O", 0.5041, 0.119, 0.1702], ["Y", 0.1062, 0.1944, 0.6588], ["O", 0.2553, 0.1572, 0.1118], ["Al", 0.6588, 0.0464, 0.7985], ["O", 0.4542, 0.8451, 0.7077], ["O", 0.8048, 0.6092, 0.7125], ["Al", 0.3059, 0.1293, 0.4993], ["O", 0.3005, 0.4097, 0.8002], ["O", 0.6575, 0.9196, 0.1685], ["O", 0.0034, 0.5502, 0.5163], ["Y", 0.8004, 0.5356, 0.8981], ["Y", 0.6405, 0.4347, 0.4101], ["Al", 0.9474, 0.0495, 0.0974], ["Al", 0.4399, 0.9864, 0.6436], ["O", 0.17, 0.6878, 0.0112], ["O", 0.2982, 0.7731, 0.4988], ["O", 0.1772, 0.9356, 0.9743], ["Y", 0.1583, 0.6405, 0.4327], ["O", 0.0862, 0.2751, 0.2736], ["Al", 0.882, 0.9759, 0.6495], ["Y", 0.6909, 0.0896, 0.0966], ["O", 0.6662, 0.8971, 0.8516], ["O", 0.8425, 0.0089, 0.4981], ["O", 0.0672, 0.3856, 0.7273], ["O", 0.6378, 0.1425, 0.9161], ["O", 0.0401, 0.1429, 0.0225], ["O", 0.9488, 0.8282, 0.6792], ["O", 0.92, 0.4434, 0.0352], ["O", 0.928, 0.5073, 0.2568], ["Y", 0.3728, 0.2216, 0.788], ["Al", 0.1878, 0.0931, 0.9736], ["O", 0.647, 0.6601, 0.9223], ["O", 0.2309, 0.453, 0.3732], ["O", 0.4734, 0.4119, 0.5218], ["O", 0.6581, 0.3424, 0.0461], ["Y", 0.8771, 0.436, 0.6503], ["O", 0.3652, 0.065, 0.9367], ["Al", 0.3181, 0.4089, 0.5032], ["Y", 0.7652, 0.8105, 0.014], ["O", 0.6971, 0.3705, 0.5946], ["Y", 0.9995, 0.3894, 0.4013], ["O", 0.0293, 0.9502, 0.2073], ["O", 0.5242, 0.0851, 0.7143], ["O", 0.9517, 0.2761, 0.5553], ["Y", 0.8343, 0.3489, 0.1798], ["Y", 0.155, 0.0856, 0.2797], ["O", 0.8597, 0.3673, 0.8265], ["O", 0.8445, 0.9791, 0.0164], ["Al", 0.1824, 0.4777, 0.7135], ["O", 0.9145, 0.6822, 0.9405], ["Y", 0.13, 0.9093, 0.577], ["O", 0.6723, 0.4776, 0.2224], ["O", 0.1764, 0.1927, 0.8476], ["O", 0.8266, 0.804, 0.3588], ["O", 0.4357, 0.2805, 0.9791], ["O", 0.2573, 0.5283, 0.5869], ["Y", 0.023, 0.5941, 0.1035], ["Al", 0.493, 0.1902, 0.3047], ["Y", 0.7693, 0.6416, 0.2678], ["Al", 0.9745, 0.814, 0.2862], ["O", 0.2166, 0.832, 0.7426], ["Al", 0.5154, 0.6693, 0.0113], ["Y", 0.8665, 0.7153, 0.5404], ["O", 0.6211, 0.704, 0.1333], ["O", 0.742, 0.5814, 0.4461], ["O", 0.8077, 0.323, 0.3712], ["Y", 0.2521, 0.3438, 0.2165], ["Al", 0.5836, 0.2913, 0.9222], ["O", 0.4198, 0.9927, 0.4895], ["Y", 0.6827, 0.9335, 0.41], ["O", 0.1709, 0.4349, 0.0585], ["O", 0.2981, 0.0679, 0.6594]]}, "run_times": ["r²SCAN and HSE06 on the channel's crystal in our DFT code (8 atoms): 8 s on 16 vCPUs (Intel Xeon).", "melt, quench and vibrations of the glass with PET-MAD, 6 runs (105 atoms): 1,989 to 2,184 s each on 4 vCPUs (AMD EPYC).", "r²SCAN relaxation of the glass in our DFT code, 6 runs (105 atoms): 94 to 702 s each on 16 vCPUs (AMD EPYC, Intel Xeon).", "levels of the glass in our DFT code, once with HSE06 and twice with dielectric-dependent PBE0, 6 runs (105 atoms): 182 to 399 s each on 16 vCPUs (AMD EPYC, Intel Xeon).", "melt and quench of the insulator on the channel with PET-MAD, 10 runs (280 atoms): 709 to 1,714 s each on 16 vCPUs (AMD EPYC, Intel Xeon).", "r²SCAN relaxation of the stack in our DFT code, 10 runs (376 atoms): 167 to 367 s each on 16 vCPUs (AMD EPYC)."]}